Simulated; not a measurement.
{"formula": "ZrSiS", "space_group": "P4/nmm", "property": "the optical frequencies, with the atoms that move in each", "method": {"name": "lattice dynamics at Γ, starting from the crystal as relaxed in rev-vdW-DF2", "program": "VASP 6.6.1", "run_in": "rev-vdW-DF2", "as_run": ["VASP calculated the vibrations at Γ from displacements in rev-vdW-DF2, for the relaxed crystal."], "in_general": "The harmonic frequencies at the zone centre of the primitive cell are calculated in the ground state's own method and magnetic order, for a metal or an insulator. They leave out the longitudinal shift, anharmonicity and the rest of the zone, so they can't show that a crystal is stable. Against 15 or more crystals' measurements, r²SCAN's and HSE06's highest frequency was typically 2 or 3% off, more if soft. Our DFT code gives the force constants, or VASP the forces on displaced atoms, from which our own scripts take them. The scripts impose the crystal's symmetry and the acoustic sum rule, and find the modes."}, "notes": ["VASP calculated the vibrations at Γ from displacements in rev-vdW-DF2, for the relaxed crystal."], "values": {"lowest_optical_vibration_at_Γ_in_cm⁻¹": 131, "highest_vibration_at_Γ_without_the_longitudinal_shift_in_cm⁻¹": 342}, "structure": {"origin_choice": 2, "cell": {"a": 3.55, "c": 8.073}, "sites": [["Zr", "2c", 0.25, 0.25, 0.2704], ["Si", "2a", 0.75, 0.25, 0], ["S", "2c", 0.25, 0.25, 0.621]], "relaxed_in": "rev-vdW-DF2", "starting_structure": "a measured one from the Crystallography Open Database"}, "notes_on_the_results": {"notes": ["Optical vibrations at Γ in cm⁻¹, each with the element that has the largest share of its kinetic energy: 131 (×2, 84% Zr), 193 (×2, 78% Si), 204 (85% Zr), 273 (79% S), 282 (×2, 63% S), 296 (85% S), 299 (100% Si), 313 (×2, 67% S), 341 (75% Si), 342 (×2, 74% Si).", "Each element's frequency in cm⁻¹, if one of its atoms moved in every primitive cell, all in step, with the other atoms held, as a root mean square over sites and directions: Zr 187, Si 279 and S 268. That leaves out the forces between an atom and its own copies, the nearest 3.5 Å away, so an atom that moved alone could be far faster. The root mean square of all the frequencies at Γ, with the three acoustic ones as zero, is 248 cm⁻¹."]}, "run_times": {"this_calculation": ["VASP, rev-vdW-DF2 forces in one displaced cell for Γ phonons, 12 runs (6 atoms, 864 k-points): 77 s to 3.9 min each on 16 vCPUs, summing to 32 min."]}}